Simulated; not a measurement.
{"formula": "CaGa2Al4", "space_group": "P4_2/mnm", "property": "optical response and colour of a metal", "method": {"name": "r²SCAN", "program": "dft", "known_error": "In our tests on 21 metals, its reflectance near 633 nm missed the measured one by 4 percentage points in the median, but by 19 to 28 in copper, TiN and AuAl₂, and in an earlier test by 38 in VN."}, "notes": ["The spectrum is that of independent particles, without local fields or spin–orbit coupling. The free electrons' damping isn't calculated, but taken as 0.1 eV. The transitions between bands are smeared by 0.1 eV, and their lifetimes, which would smooth peaks and dips, are left out.", "A reflectance is a flat surface's at normal incidence, and the colour is that of its mirror reflection in daylight. They and ε are means over polarisations. The film is free-standing and has that mean ε, and the sunlight is AM1.5G. The sphere is far smaller than the wavelength, and a value for a range is a mean over photon energy.", "The lowest plasmon is taken as the first energy at which ε₁ rises through zero with an ε₂ under 2, or under 5 if that zero is sharp. The strongest peak of energy loss can lie far higher. Over 8 eV ε₁ often grazes zero, so the plasmon can be many eV wide, and another zero could have counted. Its energy hasn't been tested against measurement."], "values": {"unscreened_plasma_energy_of_free_electrons_eV": 5.44, "least_unscreened_plasma_energy_over_polarisations_eV": 4.72, "polarisation_of_plasmon_and_onset": "along c", "lowest_plasmon_eV": 14.17, "interband_onset_eV": null, "reflectance_percent": {"450 nm": 74, "550 nm": 73, "633 nm": 74, "650 nm": 74}, "permittivity_at_633_nm": {"ε1": -23, "ε2": 38}, "interband_ε2": {"0.5 eV": 40, "0.75 eV": 52, "1 eV": 68, "1.25 eV": 66, "1.5 eV": 62, "2 eV": 35, "3 eV": 16, "5 eV": 4.5}, "plasmonic_quality_−ε1/ε2_at_633_nm": 0.61, "colour_CIELAB": {"L*": 88, "a*": 1, "b*": -1, "C*": 1}, "sunlight_absorbed_by_an_opaque_piece_percent": 27, "daylight_through_a_10_nm_film_percent": 11, "width_of_hyperbolic_range_eV": 0.0, "absorption_of_a_small_sphere_in_water_um2_per_um3": {"400 to 700 nm": 7.6, "700 to 1350 nm": 2.3}, "mean_interband_ε2_from_800_to_2500_nm": 60}, "structure": {"cell": {"a": 8.035, "c": 4.068}, "sites": [["Ca", "2a", 0, 0, 0], ["Ga", "4f", 0.2881, 0.2881, 0], ["Al", "8i", 0.1599, 0.5821, 0]], "relaxed_in": "r²SCAN", "starting_structure": "a calculated one from the Alexandria database"}, "ground_state": {"method": "r²SCAN", "program": "dft", "energy_above_hull_meV_per_atom": 53, "magnetic_order": "none"}, "notes_on_the_results": {"notes": ["The free electrons' plasma energy is 5.44 eV (4.7 across c and 6.6 along c). The plasmon is given for light polarised along c, where the crystal conducts best. With the transitions between bands, the lowest plasmon lies at 14.17 eV, where that polarisation's ε₁ rises through zero and ε₂, with the free electrons' part, is 0.08.", "Up to 8 eV, the mean ε₂ of the transitions between bands has a local peak of 68 at 1.1 eV. For light polarised along c, the ε₂ of the transitions between bands is already over 1 at 0.3 eV, the lowest energy that is looked at, so no onset is given. A clear window, in which it stays under 1 just above the plasmon, is looked for only where the plasmon lies under 5 eV.", "At 633 nm, by axis, ε is −30 + 43i across c and −11 + 28i along c. Depending on the polarisation, it reflects 78% across c and 66% along c, a contrast of 11 points by the unrounded values.", "The absorption of a small sphere of it in water has no strong, clear peak between 0.5 and 5 eV, but rises to 69 μm² per μm³ by 5 eV. The sphere's plasmon needs ε₁ near −3.5 and a small ε₂.", "From 0.52 eV to 1.41 eV, ε₁ is negative for one polarisation and positive for another. But to count as hyperbolic it has to be larger in size than ε₂ in both, and no such range is 0.05 eV wide. Within that stretch it comes nearest at 0.79 eV, where ε is 28 + 63i across c and −25 + 55i along c."]}, "run_times": {"this_property": ["r²SCAN single point with independent-particle optics (14 atoms, 224 k-points, 112-point k-mesh for the optics, 137 bands, k·p interpolation between the k-points): 1.8 min on 4 vCPUs (AMD EPYC)."]}}